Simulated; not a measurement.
{"formula": "Gd2InGe2", "space_group": "P4/mbm", "property": "magnetic moments under pressure", "method": {"name": "r²SCAN, from cells of slightly less and more volume with the shape and atoms relaxed, at 0 K", "program": "dft", "known_error": "In our tests of r²SCAN on three strongly magnetic metals, the net moment's fall with pressure was within 12% of the measured one in two of them, but three times too small in YFe₂, and in 29 crystals whose d ln m/d ln V was 1 or more, another meta-GGA found no magnetic order in half, and typically differed by a factor of two in the rest."}, "notes": ["The remaining notes are on the crystal's structure and ground state.", "r²SCAN can choose the wrong magnetic order in a metal."], "caution": "The crystal's structure or ground state is in some doubt; see the notes after the results.", "structure": {"cell": {"a": 7.396, "c": 4.263}, "sites": [["Gd", "4g", 0.179, 0.679, 0], ["In", "2b", 0, 0, 0.5], ["Ge", "4h", 0.3799, 0.8799, 0.5]], "relaxed_in": "r²SCAN", "starting_structure": "a measured one from the Crystallography Open Database"}, "values": {"log_moment_slope_with_log_volume": 0.04, "hydrostatic_bulk_modulus_GPa": 67.8}, "ground_state": {"method": "r²SCAN", "program": "dft", "energy_above_hull_meV_per_atom": 0, "magnetic_order": "antiferromagnetic"}, "notes_on_the_results": {"notes": ["With 2% less and more volume (steps of 0.02 in ln V), and the shape and atoms relaxed, in the same magnetic order, the pressure changes by +1.42 and −1.29 GPa, which is a bulk modulus of 67.8 GPa. Each 1% of volume changes a by 0.39% and c by 0.21%.", "The integral of the spin density's size, which is 2.98 μB per atom, changes by −0.07% when squeezed and by +0.08% when stretched, so d ln m/d ln V is 0.04.", "The remaining notes are on the crystal's structure and ground state.", "Learned potentials relaxed some other structures of this formula and put them higher, and DFT didn't calculate them, so one may still be lower."]}, "run_times": {"this_property": ["r²SCAN relaxation in a fixed cell, 5 runs (20 atoms, 192 k-points, spin-polarised): from 30 s (1 step) to 58 s (4 steps) on 16 vCPUs (AMD EPYC), summing to 3.2 min."]}}